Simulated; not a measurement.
{"formula": "Rb3CoO4", "space_group": "Imm2", "property": "orbital make-up of the electronic states", "method": {"name": "r²SCAN+U (U = 2.3 eV on Co), with Löwdin's projections of the states", "program": "our DFT code", "known_error": "In our tests on eleven compounds of Cr to Ni, VASP's U, which acts on other orbitals than our DFT code's, gave the d states 1 to 9 points more of the valence edge, in one made the lowest empty state another band's, and moved the d states' centre up by up to 0.4 eV and the anion's p down by up to 0.6 in the five where those were compared, while another choice of orbitals often changes a share by 10 to 60% of itself."}, "notes": ["Our DFT code projects the states on free atoms' orbitals, made orthogonal by Löwdin's method, and our own script averages over energy, so counts and shares are approximate.", "A shell's centre is the mean energy of the middle 80% of its filled states, over all its element's atoms, and its marks are the means around their 10% and 90% points. Its count includes its share of the bonds, so a formally empty shell has one too.", "What a shell has below the lowest energy that is counted, as in the 2s bands of N, O and F, is left out, so its count can be short.", "Energies are from the valence-band top, and states are counted down to −12 eV, or −17 for Rb 4p. A shell may have gaps between its marks, so its centre is a mean and needn't be a level. Weight in a distant band can pull a mark far out, and the centre too.", "The U lowers the filled states of the shell that it acts on and raises the empty ones, so these figures depend on its size.", "The shares of the highest filled and the lowest empty state are means over any states that are degenerate with them. Those within 0.3 eV can differ, since a flatter band nearby can outweigh that state.", "The rest of the states lies in shells that aren't named, such as most elements' outer s, or in no orbital, as between the atoms. Most metals' empty p shells aren't projected on, so their neighbours' counts and shares take in part of that weight.", "These states are calculated without spin–orbit coupling, which would split Rb 4p.", "The remaining notes are on the crystal's structure and ground state.", "In a compound of low-spin Fe, Co or Ni without moments, the gap in r²SCAN+U can be too wide as well as too narrow."], "caution": "The crystal's structure or ground state is in some doubt; see the notes after the results.", "values": {"filled_shells": {"Rb 4p": {"electrons_per_atom": 5.9, "centre_eV": -10.55, "lower_mark_eV": -11.1, "upper_mark_eV": -10.2}, "Co 3d": {"electrons_per_atom": 6.8, "centre_eV": -4.22, "lower_mark_eV": -5.1, "upper_mark_eV": -0.2}, "O 2p": {"electrons_per_atom": 5.0, "centre_eV": -2.54, "lower_mark_eV": -4.8, "upper_mark_eV": -0.5}}, "shares_within_0.3_eV_of_the_valence_band_top_percent": {"O 2p": 63, "Co 3d": 33, "the rest": 4}, "shares_within_0.3_eV_of_the_conduction_band_bottom_percent": {"Co 3d": 47, "O 2p": 45, "the rest": 8}, "shares_of_the_highest_filled_state_percent": {"O 2p": 66, "Co 3d": 32, "the rest": 2}, "shares_of_the_lowest_empty_state_percent": {"Co 3d": 48, "O 2p": 45, "the rest": 7}}, "structure": {"cell": {"a": 6.016, "b": 8.407, "c": 6.353}, "sites": [["Rb", "2a", 0, 0, 0], ["Rb", "4d", 0, 0.2393, 0.4743], ["Co", "2b", 0, 0.5, 0.0298], ["O", "4c", 0.2751, 0, 0.6875], ["O", "4d", 0, 0.3328, 0.8834]], "relaxed_in": "r²SCAN+U (U = 2.3 eV on Co)", "starting_structure": "a calculated one from the Alexandria database"}, "ground_state": {"method": "r²SCAN+U", "program": "our DFT code", "energy_above_hull_meV_per_atom": 101, "magnetic_order": "none"}, "notes_on_the_results": {"notes": ["The highest energy at which Rb 4p holds most of the states is −10.17 eV, and the next band begins 5.00 eV above that.", "The remaining notes are on the crystal's structure and ground state.", "The crystal's relaxation began in space group C2 with 8 atoms in the primitive cell, and ended within 0.03 Å of the higher symmetry of space group Imm2.", "Another structure of this formula, one built by analogy with a form of K₃CoO₄, in space group Pnma, lies 63 meV per atom below the crystal."]}, "run_times": {"this_property": ["Our DFT code, r²SCAN+U single point with density of states (8 atoms, 5×5×5 k-mesh, 1,452-point k-mesh for the density of states): 63 s on 16 vCPUs (Intel Xeon)."]}}